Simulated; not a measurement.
{"formula": "MnAu6Ge", "space_group": "I4/mmm", "property": "plasma frequency and Fermi velocity", "method": {"name": "r²SCAN", "program": "The DFT code and BoltzTraP2 26.3.1", "known_error": "In our tests on 28 metals, its plasma frequencies missed the measured ones by 13% in the median and were mostly too high, most of all in the magnets Fe and FeSn, at 1.7 and 2.6 times the measured."}, "notes": ["BoltzTraP2 interpolated the bands from 153 irreducible k-points. The sums over the Fermi surface are at 300 K, without spin–orbit coupling. The plasma frequency is Drude's, unscreened. All electrons are taken to have one mean free path λ, which isn't calculated. Correlations that make electrons heavier are left out.", "These are the figures of the magnetic order that is given, and can change much with that order.", "The remaining notes are on the crystal's structure and ground state.", "r²SCAN can give a metal moments that are too large, or that the real one lacks, and can choose the wrong order."], "structure": {"cell": {"a": 4.92, "c": 11.586}, "sites": [["Mn", "2a", 0, 0, 0], ["Au", "4e", 0, 0, 0.2446], ["Au", "8g", 0, 0.5, 0.1218], ["Ge", "2b", 0, 0, 0.5]], "relaxed_in": "r²SCAN", "starting_structure": "a calculated one from the Alexandria database"}, "values": {"plasma_frequency_eV": 5.8, "rms_fermi_velocity_1e5_m_per_s": 8.75, "resistivity_times_mean_free_path_1e-16_ohm_m2": 13.6, "lowest_plasma_frequency_eV": 5.05, "highest_plasma_frequency_eV": 6.15, "resistivity_times_mean_free_path_along_best_axis_1e-16_ohm_m2": 12.4, "resistivity_times_mean_free_path_along_worst_axis_1e-16_ohm_m2": 17.0, "spin_polarisation_of_current_percent": 14}, "ground_state": {"method": "r²SCAN", "program": "dft", "energy_above_hull_meV_per_atom": 87, "magnetic_order": "ferromagnetic"}, "notes_on_the_results": {"notes": ["The plasma frequency is 6.15 eV in the ab plane and 5.05 along c, with a root mean square of 5.80.", "The resistivity times λ is 12.4 × 10⁻¹⁶ Ω m² in the ab plane and 17.0 along c, with a harmonic mean of 13.6.", "The mean plasma frequency is 4.37 eV for the majority spin and 3.81 eV for the minority spin, which add in squares. In these sums the two spins have 0.13 and 0.17 states per eV and atom, with root-mean-square velocities of 10.0 and 7.65 × 10⁵ m/s. With one relaxation time, the current's spin polarisation is 14%, in favour of the majority spin."]}, "run_times": {"this_property": ["r²SCAN single point with band energies, 3 runs (8 atoms, 784 k-points, spin-polarised): from 15 s (bands at 60 k-points) to 44 s (bands at 320 k-points) on 16 vCPUs (AMD EPYC), summing to 76 s.", "BoltzTraP2, band interpolation and Boltzmann transport, 2 runs (8 atoms, 9 bands): 15 s (153 irreducible k-points) and 20 s (60 irreducible k-points) on 4 vCPUs (AMD EPYC).", "Together these used 23 vCPU-minutes."]}}